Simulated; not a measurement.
{"material": "amorphous Si₆₈Al₂₆B₆ oxynitride with 18% N", "nominal_atomic_percent": {"Al": 9.67, "B": 2.23, "N": 11.3, "O": 51.49, "Si": 25.3}, "how_its_cells_were_made": "The learned potential PET-MAD-S 1.6 cooled 6 melts of about 100 atoms (starting temperature 4100 to 4500 K) at 110 to 120 K/ps, with its pressure corrected to DFT's, to 45% of their starting temperature, and then to 300 K in a few ps. VASP, in r²SCAN+rVV10 without spin, then relaxed each glass's atoms and volume at 0 K. Springs kept the hot anions from pairing. So fast a quench leaves more disorder than a real glass has, and the composition may really crystallise or unmix.", "cell": "Number 2 of 6. One cell's values scatter about the glass's.", "atoms_in_the_cell": {"Al": 10, "B": 2, "N": 12, "O": 52, "Si": 26}, "structure": {"method": "A learned potential's quench, last relaxed in r²SCAN+rVV10 by our DFT code.", "cubic_cell_side_angstrom": 10.872, "positions_angstrom": {"Al": [[3.81, 8.68, 8.69], [0.51, 5.6, 10.55], [4.57, 6.63, 4.36], [0.47, 6.29, 5.0], [8.76, 9.42, 2.02], [0.4, 3.96, 1.74], [4.38, 1.02, 6.71], [10.68, 9.37, 4.42], [0.9, 8.88, 7.18], [6.1, 4.45, 3.52]], "B": [[6.23, 2.46, 4.75], [7.93, 6.6, 6.74]], "N": [[0.07, 5.65, 1.47], [1.52, 0.99, 2.16], [5.48, 1.41, 5.33], [4.44, 5.64, 10.69], [10.3, 10.08, 2.76], [0.35, 7.5, 3.53], [6.82, 5.73, 7.17], [5.49, 8.01, 8.38], [3.37, 8.33, 10.47], [6.63, 3.75, 5.18], [3.27, 7.92, 4.18], [2.62, 1.23, 7.04]], "O": [[1.04, 10.0, 0.25], [8.86, 6.18, 3.24], [5.79, 10.68, 3.17], [2.81, 8.6, 7.12], [6.12, 1.19, 0.9], [2.8, 3.24, 5.41], [7.54, 1.23, 9.56], [5.47, 0.64, 7.98], [10.4, 2.75, 2.62], [6.28, 6.32, 3.8], [7.43, 5.95, 0.2], [8.88, 6.86, 7.65], [9.33, 7.74, 1.2], [6.08, 4.53, 1.8], [7.79, 9.39, 7.78], [4.85, 7.09, 5.98], [9.52, 9.79, 5.69], [2.02, 5.98, 9.82], [6.44, 2.41, 3.31], [0.78, 3.75, 10.82], [0.92, 1.57, 4.77], [7.82, 8.56, 3.22], [6.54, 2.99, 7.8], [5.31, 7.18, 1.42], [4.12, 1.72, 2.58], [9.87, 6.27, 9.91], [2.92, 3.7, 9.09], [8.05, 7.19, 5.51], [4.26, 4.86, 3.86], [2.03, 5.63, 4.63], [6.88, 9.89, 5.42], [10.44, 4.85, 5.28], [4.11, 5.71, 8.01], [7.99, 0.89, 6.94], [1.41, 9.47, 5.34], [4.21, 10.15, 5.51], [0.05, 5.22, 7.87], [8.17, 10.48, 0.83], [0.47, 2.91, 6.9], [6.2, 9.96, 10.02], [0.58, 10.5, 7.77], [1.36, 1.56, 9.46], [2.98, 2.55, 0.46], [3.51, 10.85, 0.7], [1.99, 9.3, 2.41], [2.69, 6.85, 1.8], [7.96, 8.14, 9.9], [1.84, 3.51, 3.01], [2.85, 10.31, 9.11], [0.39, 8.0, 8.64], [0.22, 7.35, 6.37], [8.78, 3.86, 6.99]], "Si": [[1.78, 0.49, 8.31], [7.17, 4.08, 6.77], [0.82, 10.31, 1.87], [0.83, 2.06, 3.25], [1.68, 2.24, 6.07], [10.46, 6.8, 7.95], [7.04, 0.27, 10.78], [8.14, 10.21, 6.43], [3.84, 7.08, 0.63], [5.65, 10.68, 4.78], [5.9, 5.74, 0.78], [7.71, 7.13, 3.94], [5.66, 1.27, 2.42], [5.36, 6.6, 7.41], [10.12, 6.74, 2.37], [1.99, 2.88, 10.11], [8.63, 6.97, 10.69], [3.03, 1.3, 1.47], [3.41, 5.24, 9.39], [2.07, 7.8, 2.98], [6.9, 1.42, 8.07], [2.75, 4.3, 4.2], [6.83, 8.86, 8.98], [10.33, 4.18, 6.74], [2.62, 9.8, 10.72], [3.02, 8.96, 5.48]]}}, "density": {"method": "The volume that VASP's r²SCAN+rVV10 gave after the learned potential's quench.", "known_error": "It was 4% from the measured density (root mean square) in 45 oxide glasses and dense films.", "g_per_cm3": 2.61}, "thermal_conductivity": {"method": "Calculated by the harmonic theory of Allen and Feldman, in r²SCAN+rVV10 without spin, by our plane-wave PAW DFT code. That relaxed the cell's atoms again at its volume, to 0.003 eV/Å, and found its force constants by perturbation theory, at 500 eV and Γ. They were interpolated to 4×4×4 wavevectors, with the long-ranged forces of the Born charges. A mode's diffusivity sums its couplings to the others by the heat flux, and we gave that sum's delta function a Gaussian's standard deviation of 1.6 meV, which is four spacings of the lower half of the modes. The modes have Bose–Einstein statistics, and the structure is frozen at every temperature. Anharmonicity, the long free paths of sound waves, any electrons' heat and a film's interfaces are left out.", "known_error": "It usually reads low, and it failed its check on films. For about 55 bulk oxide glasses at room temperature, it gave a median 0.8 of the measured value, and 0.65 to 1.1 for eight in ten. About a quarter of those were measured as diffusivities, which we multiplied by our own heat capacities. For 19 oxide and nitride films the median was 0.8 too, but that range was 0.5 to 1.6, and it predicted the changes between one laboratory's films no better than assuming none. In–Zn and In–Ga–Zn oxides read 0.45 to 0.75, and no oxide of Hf or Zr could be checked. Other temperatures are nearly unchecked, and the cold values can be much lower still, as Si₃N₄'s was at 100 K.", "at_300_k_w_per_m_k": 1.04, "along_x_y_and_z_at_300_k_w_per_m_k": [1.0, 0.946, 1.16], "by_temperature_w_per_m_k": {"100 K": 0.452, "150 K": 0.67, "200 K": 0.83, "250 K": 0.947, "300 K": 1.04, "400 K": 1.16, "500 K": 1.23, "600 K": 1.28}}, "dielectric_response": {"method": "Perturbation theory in r²SCAN+rVV10 by our DFT code, on a shifted 2×2×2 mesh, with the ions' part from the harmonic modes at Γ. One soft mode can dominate that part in a cell.", "known_error": "These weren't themselves checked against measurements. In 356 oxide cells both constants were a median 2% above those of a method in VASP, whose static constant erred by about 25% against measured oxides. That one was 1.6 to 1.8 times too high for five of nine films with much La or Zr, and only 0.4 to 0.6 of the four highest measured constants, those of Nb₂O₅, SrTa₂O₆, LaLuO₃ and a bismuth borate.", "electronic_dielectric_constant": 2.63, "static_dielectric_constant": 5.94, "mean_born_charges_e": {"Al": 2.7, "B": 2.06, "N": -2.04, "O": -1.74, "Si": 3.22}}, "run_times": ["r²SCAN+rVV10 relaxation, perturbation theory with a field and Allen–Feldman sums in our DFT code (102 atoms): 360 s on 16 vCPUs (AMD EPYC)."]}